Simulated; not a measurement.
{"material": "amorphous Al₇₀Ta₂₁La₉ oxide", "family": "amorphous high-κ oxides", "design": {"base": "Al", "second": "La", "second_percent": 9, "third": "Ta", "third_percent": 21, "fourth": null, "fourth_percent": 0, "nitrogen": 0}, "nominal_atomic_percent": {"Al": 25.83, "La": 3.32, "O": 63.1, "Ta": 7.75}, "method": "The learned potential PET-MAD-S 1.6 cooled 6 melts of about 99 atoms (starting temperature 3100 to 4100 K) at 67 to 91 K/ps, with its pressure corrected to DFT's, to 45% of their starting temperature, and then to 300 K in a few ps. r²SCAN+rVV10 then relaxed each glass's atoms and volume at 0 K. Springs kept the hot anions from pairing. So fast a quench leaves more disorder than a real glass has, and the composition may really crystallise or unmix. VASP then calculated the cells in r²SCAN+rVV10 at one k-point, without spin. A cell counts as relaxed if no force is over 0.15 eV/Å. A learned potential proposes how the ions follow a strain or a field, and directions in which it slides are pinned. That can leave one cell's modulus a fifth too high. The moduli are Voigt's averages, an upper bound. Neighbours are counted within 1.32 times the cation's usual distance to its three nearest anions, and their means are over the cations. The mean bond length averages each kind of bond's median. The formation energy is from the elements' crystals and molecules, whose runs had their own cutoff and k-meshes, with no correction. The electrons' responses are plain r²SCAN's. The spectrum is of independent electrons on a finer mesh, with the empty bands raised by HSE06's shift. Tauc's line is fitted where α is 30,000 to 200,000 per cm, and no gap is given where it ends well below the cells' lowest transitions. The index is at 633 nm, from ε∞ in a finite field, with that spectrum's dispersion.", "check_against_measurements": {"summary": "Against measurements on dense films and bulk glasses of oxides and oxynitrides, this method's mean error, and its root-mean-square error in a change, were: density 1% low and 5% (45 cases); Young's modulus 18% low and 21% (29 cases); index 1% high and 3% (34 cases); dielectric constant κ 3% low and 37% (76 cases); Tauc gap 13% low and 23% (31 cases, and 1 with no value). Over amorphous materials of all sorts, they were 1% high and 2% for 50 bond lengths, and 1% high and 13% for 53 coordination numbers. No formation energy or thermal conductivity was compared.", "properties": {"density": {"bar": "met", "least_change_taken_as_resolved": "12%"}, "Young's modulus": {"bar": "missed, with an error in a change of 21% (23% among films), against a bar of 11% and 64% for predicting no change", "least_change_taken_as_resolved": "26%"}, "refractive index": {"bar": "missed, with an error in a change of 4.1% among films, against a bar of 3.5% and 19% for predicting no change", "least_change_taken_as_resolved": "7%"}, "dielectric constant κ": {"bar": "missed, with an error in a change of 37% (45% among films), against a bar of 15% and 90% for predicting no change", "least_change_taken_as_resolved": "57%"}, "Tauc gap": {"bar": "missed, with an error in a change of 23%, against a bar of 9% and 39% for predicting no change", "least_change_taken_as_resolved": "26%"}, "mean bond length": {"bar": "missed, with an error in a change of 2.7% among films, against a bar of 2% and 22% for predicting no change", "least_change_taken_as_resolved": "4%"}, "mean coordination number": {"bar": "missed, with an error in a change of 13% (15% among films), against a bar of 10% and 69% for predicting no change", "least_change_taken_as_resolved": "17%"}}}, "density_g_per_cm3": {"mean": 4.998, "standard_error": 0.074, "cells": 6}, "youngs_modulus_gpa": {"mean": 141.122, "standard_error": 5.93, "cells": 6}, "refractive_index": {"mean": 1.851, "standard_error": 0.011, "cells": 4}, "static_dielectric_constant": {"mean": 12.86, "standard_error": 0.743, "cells": 4}, "tauc_gap_ev": {"mean": 5.048, "standard_error": 0.179, "cells": 4}, "mean_coordination": {"mean": 5.168, "standard_error": 0.067, "cells": 6}, "mean_bond_length_angstrom": {"mean": 1.95, "standard_error": 0.006, "cells": 6}, "formation_energy_ev_per_atom": {"mean": -3.245, "standard_error": 0.012, "cells": 6}, "reuss_lower_bound_on_youngs_modulus_gpa": 132.907, "neighbours": {"Al": {"O": {"number": 4.623, "median_distance_angstrom": 1.808}}, "La": {"O": {"number": 7.7, "median_distance_angstrom": 2.543}}, "O": {"Al": {"number": 1.894, "median_distance_angstrom": 1.808}, "La": {"number": 0.41, "median_distance_angstrom": 2.543}, "Ta": {"number": 0.721, "median_distance_angstrom": 1.986}}, "Ta": {"O": {"number": 5.891, "median_distance_angstrom": 1.986}}}, "spectrum": {"note": "Near and below the gap it includes the defect states that so fast a quench leaves.", "photon_energy_ev": [4.0, 4.5, 5.0, 5.5, 6.0, 6.5, 7.0, 7.5, 8.0], "epsilon_2": [0.0, 0.002, 0.038, 0.224, 0.678, 1.597, 2.413, 2.724, 2.635]}, "notes_on_the_results": {"remarks": ["HSE06's highest filled and lowest empty levels at Γ, which may be a defect's, lie 4.98, 4.46, 5.07, 5.05 eV apart in the cells. It puts the six levels on each side of the gap 1.16 eV further apart, on average, than r²SCAN does.", "Tauc's line is fitted to the cells' mean r²SCAN spectrum of independent electrons, raised by that much, where α is 30,000 to 200,000 cm⁻¹. α first reaches 10,000 cm⁻¹ at 5.25 eV and 100,000 cm⁻¹ at 6.05 eV.", "The cells' own indices are 1.883, 1.844, 1.830, 1.849, and those cells' mean density is 5.065 g/cm³."]}, "run_times": ["melt and quench on the learned potential PET-MAD-S 1.6 (with VASP's single points, to correct its pressure), 6 runs (97 to 103 atoms): 3,765 to 4,231 s each on 4 vCPUs (Intel Xeon).", "r²SCAN+rVV10 relaxation in VASP, 6 runs (97 to 103 atoms): 319 to 1,975 s each on 16 vCPUs (AMD EPYC).", "r²SCAN response to a field in VASP, 4 runs (97 to 103 atoms): 877 to 3,168 s each on 16 vCPUs (AMD EPYC, Intel Xeon).", "r²SCAN+rVV10 force constants in VASP, 4 runs (97 to 103 atoms): 534 to 998 s each on 16 vCPUs (AMD EPYC, Intel Xeon).", "r²SCAN+rVV10 elastic constants in VASP, 6 runs (97 to 103 atoms): 874 to 1,215 s each on 16 vCPUs (AMD EPYC, Intel Xeon).", "HSE06 levels in VASP, 4 runs (97 to 103 atoms): 163 to 229 s each on 16 vCPUs (AMD EPYC).", "r²SCAN optical spectrum in VASP, 4 runs (97 to 103 atoms): 595 to 933 s each on 16 vCPUs (AMD EPYC, Intel Xeon)."]}